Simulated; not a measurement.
{"formula": "Sr6Nb2O11", "space_group": "P1", "property": "surface energy and band edges", "of": {"face": "(1 0 0)", "terminations": ["SrO, with O at 0.30 Å beneath it as cut", "SrNb, with 2 O at 0.22 Å beneath it as cut"]}, "method": {"name": "r²SCAN on a slab", "program": "dft"}, "notes": ["The cut breaks 15.8 Sr–O (2.42 to 2.83 Å) and 3.5 Nb–O (1.98 to 1.99 Å) bonds per nm², for the two new faces together.", "The slab's two sides differ, so its energy and stress are their means, and any pair of numbers is in the order of the terminations.", "The slab is bare and stoichiometric. A learned potential (PET-OMat) chose its cut.", "The remaining notes are on the crystal's structure and ground state.", "In a wide-gap oxide of Ti, V, Nb, Ta, Mo or W, the gap in r²SCAN is typically 0 to 15% below the measured edge of absorption, by our tests."], "caution": "Some of these results are doubtful; see the notes after them.", "values": {"mean_surface_energy_J_per_m2": null, "ionisation_energy_eV": null, "electron_affinity_eV": null}, "structure": {"cell": {"a": 5.952, "b": 5.962, "c": 19.284, "alpha": 81.7, "beta": 82.42, "gamma": 60.09}, "sites": [["Sr", "1a", 0, 0, 0], ["Sr", "1a", 0.0257, 0.081, 0.8166], ["Sr", "1a", 0.177, 0.2625, 0.402], ["Sr", "1a", 0.2273, 0.3586, 0.2186], ["Sr", "1a", 0.3091, 0.3161, 0.0301], ["Sr", "1a", 0.3882, 0.4441, 0.689], ["Sr", "1a", 0.4734, 0.5877, 0.5004], ["Sr", "1a", 0.5252, 0.6342, 0.3178], ["Sr", "1a", 0.6641, 0.7178, 0.9011], ["Sr", "1a", 0.6924, 0.7954, 0.7183], ["Sr", "1a", 0.8271, 0.8905, 0.5292], ["Sr", "1a", 0.8774, 0.0428, 0.1888], ["Nb", "1a", 0.0281, 0.2454, 0.6093], ["Nb", "1a", 0.342, 0.3997, 0.8596], ["Nb", "1a", 0.6742, 0.6796, 0.1093], ["Nb", "1a", 0.8483, 0.9568, 0.359], ["O", "1a", 0.0065, 0.6797, 0.1093], ["O", "1a", 0.0528, 0.5182, 0.7954], ["O", "1a", 0.0836, 0.0691, 0.2964], ["O", "1a", 0.0968, 0.6719, 0.9236], ["O", "1a", 0.1479, 0.7031, 0.4167], ["O", "1a", 0.1601, 0.0632, 0.529], ["O", "1a", 0.1831, 0.4761, 0.5817], ["O", "1a", 0.2153, 0.1081, 0.6901], ["O", "1a", 0.2337, 0.1548, 0.9126], ["O", "1a", 0.4443, 0.6453, 0.802], ["O", "1a", 0.4863, 0.8041, 0.0288], ["O", "1a", 0.5194, 0.0392, 0.1369], ["O", "1a", 0.5411, 0.5553, 0.1898], ["O", "1a", 0.5443, 0.2005, 0.3047], ["O", "1a", 0.5903, 0.1199, 0.7984], ["O", "1a", 0.6244, 0.8425, 0.422], ["O", "1a", 0.6283, 0.2911, 0.9244], ["O", "1a", 0.6967, 0.5777, 0.6097], ["O", "1a", 0.7522, 0.2404, 0.4214], ["O", "1a", 0.7976, 0.0904, 0.6361], ["O", "1a", 0.9023, 0.32, 0.0817], ["O", "1a", 0.9294, 0.6883, 0.2941]], "relaxed_in": "r²SCAN", "starting_structure": "a calculated one from the Alexandria database", "slab": {"atoms": 114, "thickness_A": 15.4, "surface_cell": {"a": 5.96, "b": 19.28, "gamma": 81.7}}}, "ground_state": {"method": "r²SCAN", "program": "dft", "energy_above_hull_meV_per_atom": 0, "magnetic_order": "none"}, "notes_on_the_results": {"notes": ["As cut, the slab has an electric field inside, from a polar cut or from charge that passes between its sides, and it wasn't relaxed. Another termination of this face needn't have one. Such a field tilts a slab's levels, and makes its energy depend on its thickness. So its figures are unreliable, and none is given as a value."], "on_the_method": {"known_error": "None applies, since it gives no value."}}, "run_times": {"this_property": ["The learned potential PET-OMat, first guess at the structure, which DFT may not use (38 atoms): 15 s on 4 vCPUs (Intel Xeon).", "The learned potential PET-OMat, screening and relaxations of candidate slabs, 7 runs: from 1.9 min (at most 128 atoms, 1 face) to 14 min (at most 128 atoms, 15 faces) on 16 vCPUs, summing to 42 min.", "r²SCAN single point, 29 runs: from 17 s (38 atoms, 24 k-points) to 12 min (152 atoms, 30 k-points, cell with vacuum) on 16 vCPUs (AMD EPYC), summing to 1.7 h.", "r²SCAN single point (190 atoms, 30 k-points, cell with vacuum): 9.2 min on 32 vCPUs (AMD EPYC).", "r²SCAN relaxation in a fixed cell, 2 runs (3 k-points, cell with vacuum): 75 s (114 atoms, 6 steps) and 3.6 min (190 atoms, 8 steps) on 16 vCPUs (AMD EPYC).", "r²SCAN single point with band energies, 3 runs: from 15 s (38 atoms, 16 k-points, bands at 1 k-point) to 8.8 min (190 atoms, 4 k-points, bands at 14 k-points, cell with vacuum) on 16 vCPUs, summing to 9.4 min.", "HSE06 single point with band energies (38 atoms, 16 k-points, bands at 4 k-points): 71 s on 32 vCPUs (AMD EPYC).", "HSE06 single point (114 atoms, 3 k-points, cell with vacuum): 5.6 min on 16 vCPUs (AMD EPYC).", "Together these used 49 vCPU-hours.", "These runs were for 9 cuts of its faces together."]}}